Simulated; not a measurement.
{"formula": "VO(H2PO4)2", "space_group": "P4/ncc", "property": "Bader charges", "method": {"name": "r²SCAN+U (U = 1 eV on V), with Bader's analysis of the density", "program": "our DFT code", "known_error": "In our tests on over 100 crystals, our DFT code's and VASP's mean charges of an element differed by 0.01 e in the median, and by about 0.3 e at most, in perchlorates, where our DFT code's match a calculation with all the electrons."}, "notes": ["Sites are numbered by element in the order of the structure's list, and are given only where an element's atoms differ by 0.05 e or more.", "A Bader charge is not an oxidation state: in a salt it's usually smaller, and in an alloy it also counts how the atoms share the space.", "Our own script averages the atoms' charges, and gives any maximum of the density on a bond between two like atoms of a non-metal or metalloid to those atoms.", "The remaining notes are on the crystal's structure and ground state.", "r²SCAN+U can choose the wrong magnetic order, or give one to a crystal that really has none.", "A U can give moments to a compound with one d electron that really has none, as it does the metal SrVO₃, and VO₂, whose ions really pair."], "caution": "The crystal's structure or ground state is in some doubt; see the notes after the results.", "structure": {"origin_choice": 2, "cell": {"a": 8.981, "c": 7.835}, "sites": [["V", "4c", 0.25, 0.25, 0.1985], ["H", "16g", 0.078, 0.7125, 0.0554], ["P", "8f", 0.5402, 0.4598, 0.25], ["O", "4c", 0.25, 0.25, 0.4931], ["O", "16g", 0.0731, 0.1239, 0.7424], ["O", "16g", 0.1141, 0.6138, 0.0874]], "relaxed_in": "r²SCAN+U (U = 1 eV on V)", "starting_structure": "a measured one from the Crystallography Open Database"}, "values": {"mean_charges_e": {"V": 2.21, "H": 0.66, "P": 3.9, "O": -1.41}, "charges_of_unlike_sites_e": {"O1": -0.9, "O2": -1.5, "O3": -1.44}, "mean_basin_volumes_Å3": {"V": 7.2, "H": 1.8, "P": 2.7, "O": 15.3}}, "ground_state": {"method": "r²SCAN+U", "program": "our DFT code", "energy_above_hull_meV_per_atom": 0, "magnetic_order": "antiferromagnetic", "kind_of_order_is_decided_in_this_method": false}, "notes_on_the_results": {"notes": ["The remaining notes are on the crystal's structure and ground state.", "The magnetic order is undecided, since the lowest states are too close to rank with confidence."]}, "run_times": {"this_property": ["Our DFT code, r²SCAN+U single point with Bader charges (64 atoms, 72 k-points, spin-polarised): 2.2 min on 16 vCPUs (Intel Xeon)."]}}